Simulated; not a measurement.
{"formula": "CoGa2S4", "space_group": "I-4", "property": "surface energy and band edges", "of": {"face": "(1 1 0)", "terminations": ["GaS2, with CoGaS2 at 1.86 Å beneath it as cut", "CoGaS2, with GaS2 at 1.86 Å beneath it as cut"]}, "method": {"name": "r²SCAN on a slab", "program": "dft"}, "notes": ["Those differ slightly, which adds to the error of any difference between the runs, and can by itself fail a check.", "The cut breaks 5.2 Ga–S (2.28 to 2.29 Å) and 2.6 Co–S (2.29 Å) bonds per nm², for the two new faces together.", "The slab's two sides differ, so its energy and stress are their means, and any pair of numbers is in the order of the terminations.", "The slab is bare and stoichiometric. A learned potential (PET-OMat) chose its cut.", "The remaining notes are on the crystal's structure and ground state.", "r²SCAN can choose the wrong magnetic order, or give one to a crystal that really has none."], "caution": "Some of these results are doubtful; see the notes after them.", "values": {"mean_surface_energy_J_per_m2": null, "ionisation_energy_eV": null, "electron_affinity_eV": null}, "structure": {"cell": {"a": 5.275, "c": 10.401}, "sites": [["Co", "2a", 0, 0, 0], ["Ga", "2b", 0, 0, 0.5], ["Ga", "2c", 0, 0.5, 0.25], ["S", "8g", 0.2452, 0.2546, 0.872]], "relaxed_in": "r²SCAN", "starting_structure": "a calculated one from the Materials Project", "slab": {"atoms": 70, "thickness_A": 18.6, "surface_cell": {"a": 6.4, "b": 12.34, "gamma": 79.3}}}, "ground_state": {"method": "r²SCAN", "program": "dft", "energy_above_hull_meV_per_atom": 0, "magnetic_order": "antiferromagnetic"}, "notes_on_the_results": {"notes": ["As cut, the slab has an electric field inside, from a polar cut or from charge that passes between its sides, and it wasn't relaxed. Another termination of this face needn't have one. Such a field tilts a slab's levels, and makes its energy depend on its thickness. So its figures are unreliable, and none is given as a value.", "The remaining notes are on the crystal's structure and ground state.", "Without a U, the gap in r²SCAN of a compound with moments on an open d shell can be several times too narrow."], "on_the_method": {"known_error": "None applies, since it gives no value."}}, "run_times": {"this_property": ["The learned potential PET-OMat, first guess at the structure, which DFT may not use (14 atoms): 11 s on 4 vCPUs (Intel Xeon).", "The learned potential PET-OMat, screening and relaxations of candidate slabs, 6 runs: from 61 s (at most 96 atoms, 1 face) to 5.5 min (at most 96 atoms, 13 faces) on 16 vCPUs, summing to 12 min.", "r²SCAN single point, 21 runs (spin-polarised): from 10 s (14 atoms, 56 k-points) to 11 min (42 atoms, 66 k-points, cell with vacuum) on 16 vCPUs (AMD EPYC), summing to 48 min.", "r²SCAN single point, 4 runs (spin-polarised, cell with vacuum): from 3.2 min (84 atoms, 36 k-points) to 7.8 min (70 atoms, 45 k-points) on 32 vCPUs (AMD EPYC), summing to 20 min.", "r²SCAN single point (28 atoms, 468 k-points, spin-polarised): 34 min on 16 vCPUs (AMD EPYC).", "r²SCAN relaxation in a fixed cell, 2 runs (spin-polarised, cell with vacuum): 2.2 min (56 atoms, 4 k-points, 12 steps) and 5.8 min (84 atoms, 9 k-points, 5 steps) on 16 vCPUs (AMD EPYC).", "r²SCAN single point with band energies (84 atoms, 9 k-points, bands at 14 k-points, spin-polarised, cell with vacuum): 6.7 min on 16 vCPUs (AMD EPYC).", "r²SCAN single point with band energies (14 atoms, 32 k-points, bands at 1 k-point, spin-polarised): 22 s on 4 vCPUs (AMD EPYC).", "HSE06 single point with band energies (14 atoms, 32 k-points, bands at 7 k-points, spin-polarised): 3.1 min on 16 vCPUs (Intel Xeon).", "HSE06 single point (56 atoms, 4 k-points, spin-polarised, cell with vacuum): 1.9 h on 32 vCPUs (AMD EPYC).", "Together these used 100 vCPU-hours.", "These runs were for 7 cuts of its faces together."]}}